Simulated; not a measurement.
{"formula": "GeTa2O6", "space_group": "Cc", "property": "point defect", "of": {"defect": "Ge on Ta's site", "site": ["Ta", "4a", 0.1637, 0.2474, 0.3718]}, "method": {"name": "HSE06 supercell at one k-point, with the atoms held where r²SCAN left them after a search in PBEsol, and corrected for its size", "program": "VASP 6.6.1, with our DFT code for the band gap and the permittivities, and pydefect 0.10.1 for the correction", "known_error": "This sort of defect wasn't checked systematically, but donors' levels deeper than 0.1 eV were 0.3 eV from measured ones on average, and anion vacancies' 0.5 eV; it binds localised holes less deeply than our study in r²SCAN, by up to 2 eV in the widest gaps."}, "notes": ["This Ge has no valence electron left to give once the defect's charge is −1, so at +1 the further holes are on the host's atoms. Only the nearest neighbours are listed, so longer bonds may be left out.", "The remaining notes are on the crystal's structure and ground state.", "The gap in r²SCAN is typically 20 to 30% too narrow, by our tests."], "caution": "Some of these results are doubtful; see the notes after them.", "structure": {"cell": {"a": 16.9, "b": 4.856, "c": 5.547, "beta": 90.03}, "sites": [["Ge", "4a", 0, 0.1912, 0], ["Ta", "4a", 0.1637, 0.2474, 0.3718], ["Ta", "4a", 0.3268, 0.2544, 0.0341], ["O", "4a", 0.0618, 0.0775, 0.2991], ["O", "4a", 0.1348, 0.4578, 0.6354], ["O", "4a", 0.2103, 0.0627, 0.0495], ["O", "4a", 0.2738, 0.436, 0.3448], ["O", "4a", 0.3502, 0.044, 0.7607], ["O", "4a", 0.4235, 0.4244, 0.0804]], "relaxed_in": "r²SCAN", "starting_structure": "a guess, made by putting other elements into another crystal's structure, and relaxing or resizing it with learned potentials"}, "values": {"host_band_gap_eV": 3.3, "stable_charges": [1, 0, -1], "further_charges_may_be_stable": true, "transition_levels": [{"charges": "+1/0", "above_valence_band_eV": 0.64, "below_conduction_band_eV": 2.66}, {"charges": "0/-1", "above_valence_band_eV": 0.71, "below_conduction_band_eV": 2.59}]}, "ground_state": {"method": "r²SCAN", "program": "our DFT code", "energy_above_hull_meV_per_atom": 18, "magnetic_order": "none"}, "notes_on_the_results": {"notes": ["Charges from +1 to −1 were calculated, in a supercell of 72 atoms whose images lie 10.4 Å apart. There, at one mean-value k-point, away from Γ, VASP relaxed ten defect structures with PBEsol, and then, with r²SCAN, the best at each charge that the defect held. A relaxation stops, often at its first step in the second functional, once it is predicted to gain under 4 meV more in the first or 8 meV in the second, and that gain is counted. One that runs out of steps may have up to 50 meV left. The size correction (after Kumagai and Oba) uses a static permittivity of 20 to 45 by axis. Of two sites it is on the one that is lowest at a charge of −1, by 0.09 eV in PBEsol. Its other charges were started only there, and on another site its levels may differ.", "VASP then ran HSE06 on four of the defect's structures and on the perfect cell, with the atoms held. Those are the states that were stable in r²SCAN or might become so, and the hybrid hasn't tested any other charge. The valence-band top is the perfect cell's highest level, moved by r²SCAN's step from its k-point to the true top, and the gap of 3.3 eV is HSE06's by our DFT code. These values leave out spin–orbit coupling, which narrows the ground state's gap by 0.05 eV.", "As the Fermi level rises through the gap, the defect's charge seems to go from +1 to 0, then −1. (+1/0) lies 0.64 eV above the valence-band top and 2.66 eV below the conduction-band bottom. (0/−1) lies 0.71 eV above the valence-band top and 2.59 eV below the conduction-band bottom.", "Counting from the valence-band top, the study from r²SCAN's energies, in the same gap, has (+1/0) unsettled at 0.19 eV; (0/−1) at 1.03 eV. That study's energy at a charge of 0 isn't plain r²SCAN's, whose self-interaction tends to spread a carrier. The trapped hole's energy is taken from its orbital, as calculated in the same structure without that carrier.", "At a charge of −1, it has 6 O at 1.84 to 2.01 Å, where Ta had 6 O at 1.85 to 2.15 Å. At a charge of 0, with one unpaired electron and 49% of the atoms' spin on one Ge, it has 6 O at 1.84 to 2.00 Å, where Ta had 6 O at 1.85 to 2.15 Å. At a charge of +1, it has 6 O at 1.84 to 2.01 Å, where Ta had 6 O at 1.85 to 2.15 Å, and one Ge atom has moved 0.7 Å off its site.", "At a charge of 0, HSE06 leaves a force of 0.7 eV/Å, net of any in the perfect cell, on an atom, so that state might gain up to some tenths of an eV by relaxing. With self-interaction taken out, the study in r²SCAN traps a hole 1.03 eV from the valence-band top, at a charge of 0. Methods can differ by half an eV or more on such a carrier, even on one structure.", "The study in r²SCAN has these doubts, which the hybrid hasn't tested. A separate search, for the crystal's doping limits, found this defect lower, with a formation energy at the valence-band top of 8.11 eV at a charge of −3, though perhaps on another site. So a stable charge or a level may be missing or wrong here.", "The charge 0 is stable by only 0.03 eV, which is within this method's error, so it may not be stable at all. In the study in r²SCAN, the last hole at a charge of +1 is bound hardly more deeply, if at all, than one that traps itself in the perfect crystal, which gains 0.78 eV with its self-interaction avoided. So it may belong or pass to the host, and that charge may not be stable. In such a compound of Ta, HSE06's gap may be too wide as well as too narrow, and the levels' depths err with it."]}, "run_times": {"this_property": ["Our DFT code, r²SCAN single point (18 atoms, 36 k-points): 17 s on 4 vCPUs (Intel Xeon).", "Our DFT code, HSE06 single point with band energies (18 atoms, 36 k-points, bands at 3 k-points): 93 s on 16 vCPUs (Intel Xeon).", "Our DFT code, r²SCAN single point with band energies (18 atoms, 100 k-points, bands at 4 k-points): 64 s on 4 vCPUs (Intel Xeon).", "Our DFT code, r²SCAN DFPT Γ-point phonons, permittivity and Born charges with their ground state (18 atoms, 72 k-points, further k-points of its own for the field's response): 71 s on 16 vCPUs (AMD EPYC).", "pydefect, finite-size charge corrections, 20 runs: 2 to 4 s each on 4 vCPUs, summing to 48 s.", "Its runs, timed or not, include those on the perfect crystal, and the semilocal search for the defect's structures."]}}